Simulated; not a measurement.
{"title": "The resistivity that dilute Cl adds to Zr3Al", "method": "Plane-wave PAW DFT in our DFT code, at 570 eV with a Fermi–Dirac smearing of 0.1 eV. In a small cell of 64 sites, r²SCAN relaxed each defect from one or more shaken starts with no symmetry, and the lowest end was searched for lower electronic and magnetic states in each functional but LAK, which is run without spin, and only where r²SCAN finds no moment. A moment that gains under 0.01 eV is dropped. That form, and up to two within 0.2 eV of it, were then relaxed with their symmetry held in a large cell of 216 sites at the crystal's own lattice, which chose between them. The resistivity is that of a lone defect in the infinite metal, to all orders in the large cell's self-consistent potential (on 3×3×3 k-points), and is averaged over its equivalent sites and orientations. One at.% is one defect for each 100 of the crystal's atoms. PBEsol, RPBE and LAK take the same structure, scaled to their own volume of the crystal. It's the cold, dilute limit, with no phonons, clusters or Kondo effect, and with no spin–orbit coupling unless that is named.", "our tests": "In our r²SCAN tests on about ten symmetric defects in six good metals, a denser mesh or a smearing of 0.04 eV changed the resistivity by at most 2%, and a cell of half the size by at most 4% (or 5% for one very weak scatterer). On 28 impurities' places, about twice as many fresh starts of the same kinds found nothing lower by more than about 0.01 eV, but other kinds of start often did. The functionals' spread is no bound on the error. Every guest between the sites also had a separate search, which began with it in a host atom's place. That found a lower form for about one in twelve, all in compounds, and their records give that form or tell of it. About half of all the guests between the sites also had a wider search in VASP, which led to a form lower than ours for about 4% of them, so some of the rest probably have one too. Where H, B, C, N, O, F, P, S, Cl or Ar stands for a host atom, it was also searched from farther off that site. That found a lower form or pair at about one site in five, as their records say. Other guests had that search only in a few roomy hosts. About 600 of the searched sites also had a wider search in VASP, which led to a still lower form or pair at about 4% of them, so some of the rest probably have one too.", "lab check": "This method passed its lab check on elemental metals. The main method differed from the measured residual resistivities of 67 solutes and vacancies, in 12 elemental metals, by 30% on average, where our limit for passing is 35%. The 6 vacancies were off by a factor of 1.6 on average (5 too high), and the 12 solutes in cobalt by a factor of 1.6 on average (11 too low). The worst was a magnetic solute, too low by a factor of 4.9 in r²SCAN, but within a quarter in three other functionals. The main method differed from 6 less certain values, among them Ru's only two, by a factor of 2.3 on average. We found no measurement for Rh, Ir or a compound.", "host": {"formula": "Zr3Al", "structure": "L12", "space group": "Pm-3m (221)", "a, b and c in r²SCAN, Å": [4.379, 4.379, 4.379]}, "defects": [{"defect": "Cl between the sites", "the added resistivity in the dilute limit, in µΩ·cm per at.%, as a mean over directions": {"r²SCAN": 35.1, "PBEsol": 33.2, "RPBE": 36.0, "LAK": 34.5}, "the methods' range, as % of their mean": 8, "that resistivity from the small cell, in r²SCAN": {"relaxed": 34.4}, "the relaxed defect, in r²SCAN": {"nearest atoms' distances from it, Å (and those of their sites in the perfect crystal)": ["6 Zr at 2.41 (2.19)"], "largest move of a host atom, Å": 0.22, "swelling of the crystal at a fixed number of sites, Å³, from the stress": 26.1}, "search": {"starts": 5, "of which ended in this form": 2, "next lowest ends, in r²SCAN": [{"eV higher, in the small cell": 0.45, "nearest atoms": {"Al": 2, "Zr": 4}, "shortest distance, Å": 2.29}]}}, {"defect": "Cl bound to a vacancy on the Zr site", "the added resistivity in the dilute limit, in µΩ·cm per at.%, as a mean over directions": {"r²SCAN": 39.7, "PBEsol": 39.1, "RPBE": 40.0, "LAK": 40.4}, "the methods' range, as % of their mean": 3, "that resistivity from the small cell, in r²SCAN": {"relaxed": 38.9, "with the host's atoms left on their sites": 36.5}, "the relaxed defect, in r²SCAN": {"nearest atoms' distances from it, Å (and those of their sites in the perfect crystal)": ["4 Zr at 2.63 (2.66)"], "largest move of a host atom, Å": 0.13, "distance from the site's middle, Å": 0.68, "swelling of the crystal at a fixed number of sites, Å³, from the stress": 1.5}, "search": {"starts": 2, "of which ended in this form": 2}}, {"defect": "Cl bound to a vacancy on the Al site", "the added resistivity in the dilute limit, in µΩ·cm per at.%, as a mean over directions": {"r²SCAN": 20.2, "PBEsol": 17.1, "RPBE": 18.8, "LAK": 22.8}, "the methods' range, as % of their mean": 29, "that resistivity from the small cell, in r²SCAN": {"relaxed": 20.8, "with the host's atoms left on their sites": 12.3}, "the relaxed defect, in r²SCAN": {"nearest atoms' distances from it, Å (and those of their sites in the perfect crystal)": ["4 Zr at 2.61 (2.46)"], "largest move of a host atom, Å": 0.15, "distance from the site's middle, Å": 1.06, "swelling of the crystal at a fixed number of sites, Å³, from the stress": 9.9, "Bader charge, e": -1.02, "host atoms' median Bader charges, e": {"Zr": 0.42, "Al": -1.25}}, "search": {"starts": 2, "of which ended in this form": 2}}], "where it sits": {"about": "Each place's energy over the lowest one's, in eV, with any host atom that it replaces returned to the crystal. Vibrations are left out, and this doesn't say how much dissolves. The energies depend on the host's chemical potentials, and are given at the two outer bounds, where one of its own point defects costs nothing. A compound that forms a second phase first can stop an eV or more short of either. A functional is left out if those defects lack it, or if in it they would form by themselves. A place that is lowest at both bounds is lowest at any composition, and otherwise these don't settle it.", "at the bound that is rich in Zr": {"between the sites": {"r²SCAN": 0.63, "PBEsol": 0.83, "RPBE": 0.85}, "bound to a vacancy on the Zr site": {"r²SCAN": 0.65, "PBEsol": 0.7, "RPBE": 0.57}, "bound to a vacancy on the Al site": {"r²SCAN": 0.0, "PBEsol": 0.0, "RPBE": 0.0}}, "at the bound that is rich in Al": {"between the sites": {"r²SCAN": 0.41, "PBEsol": 0.56, "RPBE": 0.67}, "bound to a vacancy on the Zr site": {"r²SCAN": 0.0, "PBEsol": 0.0, "RPBE": 0.0}, "bound to a vacancy on the Al site": {"r²SCAN": 1.07, "PBEsol": 1.04, "RPBE": 1.0}}, "halfway between those": {"between the sites": {"r²SCAN": 0.2, "PBEsol": 0.34, "RPBE": 0.48}, "bound to a vacancy on the Zr site": {"r²SCAN": 0.0, "PBEsol": 0.0, "RPBE": 0.0}, "bound to a vacancy on the Al site": {"r²SCAN": 0.21, "PBEsol": 0.17, "RPBE": 0.22}}}, "series": ["The resistivity of Cl between the sites in conductors for wiring", "The resistivity of foreign atoms between the sites of Zr3Al", "The resistivity of Cl in place of an atom in conductors for wiring", "The resistivity of foreign atoms on the Zr site of Zr3Al", "The resistivity of foreign atoms on the Al site of Zr3Al"], "structures, in r²SCAN": {"crystal": {"primitive vectors, Å": [[4.3786, 0.0, 0.0], [0.0, 4.3786, 0.0], [0.0, 0.0, 4.3786]], "atoms, Å": ["Zr 0 2.1893 2.1893", "Zr 2.1893 2.1893 0", "Zr 2.1893 0 2.1893", "Al 0 0 0"], "supercell, in primitive vectors": [[3, 0, 3], [0, 3, 3], [-3, 0, 3]]}, "Cl between the sites": {"place in the crystal, Å": [2.189, 2.189, 2.189], "nearest atoms, from there": ["Cl 0 0 0", "Zr 2.412 0 0", "Zr -2.412 0 0", "Zr 0 0 -2.412", "Zr 0 -2.412 0", "Zr 0 0 2.412", "Zr 0 2.412 0", "Al 2.207 -2.207 -2.207", "Al 2.207 2.207 -2.207", "Al 2.207 2.207 2.207", "Al -2.207 -2.207 -2.207", "Al -2.207 -2.207 2.207", "Al -2.207 2.207 2.207", "Al -2.207 2.207 -2.207", "Al 2.207 -2.207 2.207"]}, "Cl bound to a vacancy on the Zr site": {"place in the crystal, Å": [0.0, 2.189, 2.189], "nearest atoms, from there": ["Cl 0.684 0 0", "Zr -2.135 0 2.187", "Zr -2.135 0 -2.187", "Zr -2.135 -2.187 0", "Zr -2.135 2.187 0", "Zr 2.14 0 -2.192", "Zr 2.14 -2.192 0", "Zr 2.14 0 2.192", "Zr 2.14 2.192 0", "Al -0.005 -2.278 -2.278", "Al -0.005 -2.278 2.278", "Al -0.005 2.278 2.278", "Al -0.005 2.278 -2.278", "Zr -4.337 0 0", "Zr 4.391 0 0", "Zr 0.012 0 4.44", "Zr 0.012 0 -4.44", "Zr 0.012 4.44 0", "Zr 0.012 -4.44 0", "Al 4.331 -2.179 -2.179", "Al 4.331 2.179 -2.179", "Al 4.331 2.179 2.179", "Al 4.331 -2.179 2.179", "Al -4.335 -2.179 2.179", "Al -4.335 -2.179 -2.179", "Al -4.335 2.179 -2.179", "Al -4.335 2.179 2.179"]}, "Cl bound to a vacancy on the Al site": {"place in the crystal, Å": [0.0, 0.0, 0.0], "nearest atoms, from there": ["Cl 0 1.063 0", "Zr -2.236 -2.234 0", "Zr 0 -2.234 -2.236", "Zr 0 -2.234 2.236", "Zr 2.236 -2.234 0", "Zr 2.265 -0.022 2.265", "Zr 2.265 -0.022 -2.265", "Zr -2.265 -0.022 -2.265", "Zr -2.265 -0.022 2.265", "Zr 0 2.224 2.336", "Zr 2.336 2.224 0", "Zr 0 2.224 -2.336", "Zr -2.336 2.224 0", "Al 0 -4.351 0", "Al 4.355 -0.013 0", "Al 0 -0.013 4.355", "Al 0 -0.013 -4.355", "Al -4.355 -0.013 0", "Al 0 4.436 0", "Zr -2.178 4.364 -2.178", "Zr 2.178 4.364 -2.178", "Zr 2.178 4.364 2.178", "Zr -2.178 4.364 2.178", "Zr -2.195 -4.379 2.195", "Zr 2.195 -4.379 -2.195", "Zr 2.195 -4.379 2.195", "Zr -2.195 -4.379 -2.195"]}}, "run_times": ["r²SCAN relaxation of the perfect crystal in our DFT code (4 atoms): 7 s on 8 vCPUs (AMD EPYC).", "r²SCAN relaxations from several starts, without symmetry, in our DFT code, 3 runs (64 to 65 atoms): 1,012 to 1,706 s each on 16 vCPUs (Intel Xeon, Intel Xeon 6975P-C).", "r²SCAN search for lower electronic states in our DFT code, 3 runs (64 to 65 atoms): 362 to 1,631 s each on 16 vCPUs (AMD EPYC, Intel Xeon, Intel Xeon 6975P-C).", "PBEsol stresses of the perfect crystal, for its volume, in our DFT code (4 atoms): 21 s on 8 vCPUs (AMD EPYC).", "PBEsol search for lower electronic states in our DFT code, 3 runs (64 to 65 atoms): 289 to 413 s each on 16 vCPUs (AMD EPYC 9755, Intel Xeon).", "RPBE stresses of the perfect crystal, for its volume, in our DFT code (4 atoms): 21 s on 8 vCPUs (AMD EPYC).", "RPBE search for lower electronic states in our DFT code, 3 runs (64 to 65 atoms): 191 to 880 s each on 16 vCPUs (AMD EPYC, Intel Xeon).", "r²SCAN relaxation in our DFT code, 3 runs (216 to 217 atoms): 174 to 374 s each on 16 vCPUs (AMD EPYC 9755, Intel Xeon).", "r²SCAN residual resistivity in our DFT code, 6 runs (64 to 217 atoms): 97 to 501 s each on 16 vCPUs (Intel Xeon, Intel Xeon 6975P-C).", "PBEsol residual resistivity in our DFT code (217 atoms): 242 s on 16 vCPUs (AMD EPYC).", "RPBE residual resistivity in our DFT code (217 atoms): 405 s on 16 vCPUs (Intel Xeon 6975P-C).", "LAK stresses of the perfect crystal, for its volume, in our DFT code (4 atoms): 19 s on 8 vCPUs (AMD EPYC).", "LAK residual resistivity in our DFT code (217 atoms): 772 s on 16 vCPUs (AMD EPYC 9755).", "r²SCAN single point on the perfect supercell in our DFT code, 2 runs (64 to 216 atoms): 20 to 64 s each on 16 vCPUs (AMD EPYC, Intel Xeon 6975P-C).", "PBEsol single point on the perfect supercell in our DFT code (216 atoms): 50 s on 16 vCPUs (Intel Xeon 6975P-C).", "RPBE single point on the perfect supercell in our DFT code (216 atoms): 40 s on 16 vCPUs (AMD EPYC).", "r²SCAN stresses of the perfect crystal, for its volume, in our DFT code (4 atoms): 13 s on 8 vCPUs (AMD EPYC).", "r²SCAN residual resistivity in our DFT code, in which at least one calculation stopped for want of memory, 2 runs: 587 to 705 s each on 16 vCPUs (Intel Xeon).", "r²SCAN residual resistivity in our DFT code, 2 runs (216 atoms): 27 s each on one H100.", "PBEsol residual resistivity in our DFT code, in which at least one calculation stopped for want of memory, 2 runs: 675 to 855 s each on 16 vCPUs (AMD EPYC 9755, Intel Xeon).", "PBEsol residual resistivity in our DFT code, 2 runs (216 atoms): 26 to 31 s each on one H100.", "RPBE residual resistivity in our DFT code, in which at least one calculation stopped for want of memory, 2 runs: 393 to 517 s each on 16 vCPUs (Intel Xeon).", "RPBE residual resistivity in our DFT code, 2 runs (216 atoms): 22 to 24 s each on one H100.", "LAK residual resistivity in our DFT code, in which at least one calculation stopped for want of memory, 2 runs: 218 to 236 s each on 16 vCPUs (AMD EPYC).", "LAK residual resistivity in our DFT code, 2 runs (216 atoms): 35 to 38 s each on one H100."]}